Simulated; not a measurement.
{"formula": "LaAuZn11", "space_group": "C2/m", "property": "electric field gradients and quadrupole couplings", "method": {"name": "r²SCAN", "program": "dft", "known_error": "These runs use's own PAW data, which differ from the ground state's."}, "notes": ["The gradients are for atoms at rest. Vzz is the tensor's principal value of largest size. A coupling is the size of eQVzz/h, for the isotope's tabulated quadrupole moment Q (Stone, IAEA, INDC(NDS)-0833, 2021). A site's number counts its element's sites in the structure's order.", "Spin–orbit coupling is left out, which can move the gradients at and beside Au. In our tests it moved some heavy elements' by next to nothing, and Bi's in Bi₂Se₃ by over half.", "At La, Zn1, Zn2, Zn3 and Zn4, a coarser mesh of k-points may change the gradient by up to a quarter, or by 0.04 × 10²¹ V/m² where it is small."], "caution": "Some of these results are doubtful; see the notes after them.", "structure": {"cell": {"a": 5.166, "b": 12.766, "c": 6.849, "beta": 112}, "sites": [["La", "2a", 0, 0, 0], ["Au", "2c", 0, 0, 0.5], ["Zn", "2d", 0, 0.5, 0.5], ["Zn", "4e", 0.25, 0.25, 0], ["Zn", "8j", 0.1062, 0.3854, 0.2232], ["Zn", "8j", 0.1842, 0.18, 0.3558]], "relaxed_in": "r²SCAN", "starting_structure": "a calculated one from the Alexandria database"}, "values": {"sites": {"La": {"Vzz_1e21_V_per_m2": 4.85, "asymmetry": 0.7, "isotope": "139La", "quadrupole_coupling_size_MHz": 24.2, "highest_NQR_line_MHz": 4.9}, "Au": {"Vzz_1e21_V_per_m2": -4.32, "asymmetry": 0.99, "isotope": "197Au", "quadrupole_coupling_size_MHz": 57.1, "highest_NQR_line_MHz": 32.9}, "Zn1": {"Vzz_1e21_V_per_m2": -2.96, "asymmetry": 0.87, "isotope": "67Zn", "quadrupole_coupling_size_MHz": 8.74, "highest_NQR_line_MHz": 2.36}, "Zn2": {"Vzz_1e21_V_per_m2": -1.62, "asymmetry": 0.38, "isotope": "67Zn", "quadrupole_coupling_size_MHz": 4.78, "highest_NQR_line_MHz": 1.4}, "Zn3": {"Vzz_1e21_V_per_m2": 2.22, "asymmetry": 0.56, "isotope": "67Zn", "quadrupole_coupling_size_MHz": 6.55, "highest_NQR_line_MHz": 1.86}, "Zn4": {"Vzz_1e21_V_per_m2": -3.7, "asymmetry": 0.82, "isotope": "67Zn", "quadrupole_coupling_size_MHz": 10.9, "highest_NQR_line_MHz": 2.97}}}, "ground_state": {"method": "r²SCAN", "program": "dft", "energy_above_hull_meV_per_atom": 52, "magnetic_order": "none"}, "notes_on_the_results": {"notes": ["By Löwdin's projections in the DFT code, Au's d orbitals hold 9.74 electrons, and dxy + dx²−y² − (dxz + dyz)/2 − dz² is 0.00, with z along the axis of Vzz. These counts move charge from anions to cations, so they compare only between sites with like neighbours, and to about 0.03 electron. A positive imbalance makes Vzz more positive, but uneven p orbitals, which aren't counted, often outweigh it.", "The gradient at Au is less sure than the known error says. Those of linear gold(I) were 11 to 38% too small, and those of square-planar gold(III) up to 1.9 mm/s off, most of all where the measured one is near zero.", "Where the asymmetry is near 1, Vzz's sign and axis say little."]}, "run_times": {"this_property": ["r²SCAN single point with electric field gradients (13 atoms, 900 k-points): 92 s on 4 vCPUs (Intel Xeon).", "r²SCAN single point with electric field gradients on a coarser k-mesh as a check (13 atoms, 450 k-points): 85 s on 4 vCPUs (Intel Xeon).", "r²SCAN single point (13 atoms, 450 k-points): 34 s on 16 vCPUs (AMD EPYC).", "Together these used 21 vCPU-minutes."]}}